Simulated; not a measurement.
{"formula": "EuZn2P2", "space_group": "P-3m1", "property": "relaxed structure and ground state", "method": {"name": "PBE0", "program": "our DFT code", "in_general": "The crystal is relaxed with density functional theory in our DFT code, a plane-wave PAW code, using PBE0, a hybrid functional with a quarter of exact exchange, with spin. DFT starts from a learned potential's guess (PET-MAD or PET-OMat) where that lies near the starting structure, and from the starting structure too where the guess goes far. A few collinear magnetic orders are tried wherever a moment survives, and the relaxation keeps the starting symmetry unless such an order lowers it. All this is at 0 K, for perfectly ordered crystals, without zero-point energy, spin–orbit coupling, a Hubbard U or long-range dispersion forces. Here r²SCAN relaxes each crystal first and searches its magnetic orders. PBE0 then relaxes it again on a coarser k-mesh, and its energy is corrected to the usual mesh by the change that r²SCAN shows between the two. In HSE06, where we tested it, that leaves an error of about 2 meV per atom in an insulator, and up to 20 in a metal. Where both functionals give a crystal no moments and a gap of over 0.15 eV, and r²SCAN shows that the coarser mesh displaces its structure, that is corrected in the same way.", "caveats": ["With divalent europium a hybrid's gap can depend on the code. In HSE06, on the same structures of 18 such crystals, VASP's gap was 6 to about 75% narrower than that of our DFT code, with a median of 13%. The difference was mostly about 0.2 eV, so it matters most in narrow gaps. Our DFT code is probably nearer to HSE06's own result, since its all-electron and PAW gaps agreed within 3% in three such crystals, though no independent code has confirmed that."]}, "notes": ["Eu's 4f electrons are in the valence. Functionals often place such levels poorly, and we haven't tested PBE0 on them."], "caution": "Some of these results are doubtful; see the notes after them.", "structure": {"cell": {"a": 4.086, "c": 7.004}, "sites": [["Eu", "1a", 0, 0, 0], ["Zn", "2d", "1/3", "2/3", 0.3691], ["P", "2d", "1/3", "2/3", 0.7295]], "relaxed_in": "PBE0", "starting_structure": "a calculated one from the Materials Project", "before_relaxation": {"space_group": "P-3m1", "cell": {"a": 4.064, "c": 6.911}, "sites": [["Eu", "1a", 0, 0, 0], ["Zn", "2d", "1/3", "2/3", 0.3659], ["P", "2d", "1/3", "2/3", 0.7298]]}}, "values": {"volume_Å3_per_atom": 20.25, "density_g_per_cm3": 5.65, "formation_energy_eV_per_atom": -0.832, "band_gap_eV": 1.29, "least_direct_gap_eV": 2.04, "magnetic_order": "ferromagnetic", "net_spin_moment_μB_per_formula_unit": 7.0, "largest_atomic_spin_moment_μB": 6.89}, "notes_on_the_results": {"notes": ["Relaxed EuZn₂P₂: space group P-3m1, 5 atoms in the primitive cell, 20.25 Å³ per atom, 5.65 g/cm³", "Neighbours: Eu has 6 P at 3.03 Å and 6 Zn at 3.50 Å [EuP₆ octahedron, angles 85 to 95°]. Zn has 4 P (3 at 2.46 and 1 at 2.52 Å), 3 Zn at 2.99 Å and 3 Eu at 3.50 Å [ZnP₄ tetrahedron, angles 106 to 112°]. P has 4 Zn (3 at 2.46 and 1 at 2.52 Å) and 3 Eu at 3.03 Å.", "Formation energy: −0.832 eV per atom, from distorted bcc Eu (space group Cmme, antiferromagnetic in the lowest state that our search found in PBE0), hcp Zn (space group P6_3/mmc) and black P (space group Cmce; measured enthalpies usually start from red P or else from white P, which lies higher).", "Magnetism: undecided, since PBE0 can't rank its best parallel and opposed orders. The results here are for the one that is ferromagnetic, with a net moment of 7.00 μB per formula unit (μ₀M = 0.806 T). The moments within atomic spheres, whose radii are about 0.4 of each atom's shortest bond and so grow with it, are Eu 6.89 μB. r²SCAN searched the magnetic orders from seven collinear starts, and its best with opposed spins was then relaxed in PBE0, as were parallel spins. In PBE0 it lies 0.3 meV per Eu below them, which is too little to rank them. In r²SCAN itself, the best order with opposed spins lies 3.6 meV per Eu above parallel spins.", "PBE0 began from r²SCAN's result, and ran on a coarser k-mesh. r²SCAN makes this crystal a metal, unlike PBE0, so it can't correct the energy for that mesh, which may leave it off by a few meV per atom.", "r²SCAN had relaxed the crystal to 19.67 Å³ per atom.", "Band gap (PBE0): 1.29 eV, indirect, from Γ to M. Both edges belong to the majority spin. The least direct gap within one spin is 2.04 eV, at Γ. On this structure r²SCAN has no gap."]}, "run_times": {"this_calculation": ["Our DFT code, r²SCAN single point, 11 runs (spin-polarised): from 6 s (5 atoms, 375 k-points, light settings) to 20 s (5 atoms, 1,176 k-points) on 4 vCPUs, summing to 2.0 min.", "Our DFT code, r²SCAN single point, 7 runs (spin-polarised): from 6 s (10 atoms, 250 k-points, light settings) to 17 s (20 atoms, 144 k-points, light settings) on 16 vCPUs, summing to 81 s.", "Our DFT code, r²SCAN relaxation (5 atoms, 450 k-points, spin-polarised, 5 steps): 9 s on 16 vCPUs (AMD EPYC).", "Our DFT code, PBE0 single point, 3 runs (spin-polarised): from 19 s (5 atoms, 196 k-points) to 25 s (10 atoms, 72 k-points) on 16 vCPUs, summing to 64 s.", "Our DFT code, PBEsol+U single point, 4 runs (36 k-points, spin-polarised): from 5 s (5 atoms) to 7 s (10 atoms) on 4 vCPUs, summing to 23 s.", "Our DFT code, PBEsol+U search for the lowest filling of the orbitals, 2 runs (36 k-points, spin-polarised, light settings): 4 s (5 atoms) and 11 s (10 atoms) on 4 vCPUs (AMD EPYC).", "Our DFT code, PBE0 single point, 2 runs (spin-polarised): 45 s (5 atoms, 144 k-points) and 79 s (10 atoms, 72 k-points) on 16 vCPUs (Intel Xeon).", "Our DFT code, PBE0 relaxation, 2 runs (spin-polarised, 5 steps): 44 s (5 atoms, 144 k-points) and 71 s (10 atoms, 72 k-points) on 16 vCPUs (AMD EPYC).", "Our DFT code, r²SCAN single point with band energies, 2 runs (5 atoms, 1,029 k-points, spin-polarised): 9 s (bands at 274 k-points) and 16 s (bands at 915 k-points) on 16 vCPUs (AMD EPYC).", "Our DFT code, r²SCAN single point with band energies, 3 runs (5 atoms, 1,029 k-points, spin-polarised): from 14 s (bands at 26 k-points) to 20 s (bands at 1 k-point) on 4 vCPUs, summing to 49 s.", "Our DFT code, PBE0 single point with band energies (5 atoms, 196 k-points, bands at 4 k-points, spin-polarised): 29 s on 16 vCPUs (AMD EPYC).", "Together these used 2.2 vCPU-hours."]}}